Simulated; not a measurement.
{"formula": "Lu2O3", "space_group": "Ia-3", "property": "the elastic constants, and the bulk, shear and Young's moduli", "method": {"name": "small strains, starting from the crystal as relaxed in MS2", "program": "VASP 6.6.1", "run_in": "MS2", "as_run": ["VASP strained the relaxed crystal, in MS2."], "in_general": "The cell is strained slightly along each independent direction, its atoms are relaxed, and the elastic constants are read from the stresses, in the ground state's own method and magnetic order. The moduli are Hill's means for a dense polycrystal at 0 K. They say how a perfect crystal gives at first, and nothing of when it yields or breaks. Our DFT code, VASP or ABINIT gives the forces and stresses, and our own scripts fit the constants to them. Outside our DFT code they also relax the atoms, and they correct VASP's stress for its cutoff."}, "notes": ["VASP strained the relaxed crystal, in MS2."], "values": {"bulk_modulus_in_GPa": 161, "shear_modulus_in_GPa": 73, "Young's_modulus_in_GPa": 190}, "structure": {"cell": {"a": 10.355}, "sites": [["Lu", "8a", 0, 0, 0], ["Lu", "24d", 0.2833, 0, 0.25], ["O", "48e", 0.0974, 0.1418, 0.6298]], "relaxed_in": "MS2", "starting_structure": "a published one from the Crystallography Open Database, whose coordinates are uncertain"}, "notes_on_the_results": {"notes": ["Elastic constants in GPa (atoms relaxed under strains of about 1%): C₁₁ = 243, C₁₂ = 120, C₄₄ = 81.4.", "A polycrystal, by Hill's mean: bulk modulus 161 GPa, shear modulus 72.8 GPa, Young's modulus 190 GPa, Poisson's ratio 0.30."]}, "run_times": {"this_calculation": ["The learned potential PET-OMat, finite-difference Hessian to precondition DFT's relaxation, 3 runs (40 atoms): 9 to 14 s each on 4 vCPUs (AMD EPYC), summing to 36 s.", "VASP, MS2 relaxation in a fixed cell for the elastic constants, 2 runs (40 atoms, 32 k-points): 43 min (4 steps) and 58 min (3 steps) on 32 vCPUs.", "VASP, MS2 relaxation in a fixed cell for the elastic constants (40 atoms, 32 k-points, 2 steps): 18 min on 16 vCPUs (AMD EPYC).", "Together these used 59 vCPU-hours."]}}